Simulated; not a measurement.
{"formula": "YZnGa", "space_group": "P6_3/mmc", "property": "electron–phonon coupling and superconductivity", "method": {"name": "An attempt at harmonic phonons and their coupling to the electrons by linear response in r²SCAN, without spin–orbit coupling", "program": "dft", "known_error": "In our tests, several metals that have been made had an imaginary phonon in PBEsol, and of the 48 that didn't, three had one in r²SCAN."}, "notes": ["The remaining notes are on the crystal's structure and ground state.", "A real form can lie above another if it is made at high pressure or temperature. DFT can also misrank two forms, as r²SCAN puts rutile above anatase, and hcp Co above bcc."], "caution": "The crystal's structure or ground state is in some doubt; see the notes after the results.", "structure": {"cell": {"a": 4.344, "c": 7.376}, "sites": [["Y", "2a", 0, 0, 0], ["Zn", "2c", "1/3", "2/3", 0.25], ["Ga", "2d", "1/3", "2/3", 0.75]], "relaxed_in": "r²SCAN", "starting_structure": "a calculated one from the Materials Project"}, "values": {"electron_phonon_coupling_lambda": null, "superconducting_temperature_K": null}, "ground_state": {"method": "r²SCAN", "program": "dft", "energy_above_hull_meV_per_atom": 24, "magnetic_order": "none"}, "notes_on_the_results": {"notes": ["No value is given. In r²SCAN it has an imaginary harmonic phonon, of 11.9i meV at Γ. The crystal may distort, or be held by its atoms' own motion, or the functional may be wrong. In that phonon, Zn has 52% of the atoms' mean square displacement and Ga 48%. That displacement is 100% along c. Of the mean square motion between Zn and its nearest neighbours (Ga), nearly all is across the bonds.", "The remaining notes are on the crystal's structure and ground state.", "The crystal lies 24 meV per atom above another structure of this formula, one built by analogy with a form of ErZnGa, in space group P6_3mc."]}, "run_times": {"this_property": ["r²SCAN single point, 2 runs (6 atoms): 5 s (81 k-points) and 12 s (1,008 k-points) on 4 vCPUs (AMD EPYC).", "r²SCAN relaxation (6 atoms, 405 k-points, 4 steps): 12 s on 4 vCPUs (AMD EPYC).", "r²SCAN DFPT electron–phonon coupling with its ground state, Boltzmann resistivity and Eliashberg equations, stopped early after an imaginary phonon (6 atoms, 486 k-points, 18-point q-mesh): 76 s on 60 vCPUs (Intel Xeon).", "Together these used 78 vCPU-minutes."]}}